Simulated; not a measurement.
{"step": "BH2OC(CF3)(CHC(CF3)(O))* → hfac* + BH2*", "abbreviations": {"hfac": "hexafluoroacetylacetonate, C5HO2F6"}, "face": "Ir(111)", "about": "Part of a network of reactions for the thermal atomic layer deposition of Ir on itself. The slab was cut from the crystal at rev-vdW-DF2's lattice (a = 3.859 Å), and is 11.1 Å thick, with its lowest 67% of atoms held. In rev-vdW-DF2's tests of this slab with Cl, CO and an adatom, a finer k-mesh than the energies' moved an energy of adsorption by up to 0.02 eV (1.0%), a wider cell (where the site was the same) by 0.05 eV (2.3%), and more held layers by 0.06 eV (2.9%), where the percentages are of those energies' mean size.", "method": "Plane-wave PAW DFT in our DFT code. rev-vdW-DF2 made the structures and vibrations, from starts that learned potentials proposed, and r²SCAN+rVV10, optB88-vdW and RPBE are single points on those structures. optB88-vdW is close kin to rev-vdW-DF2, so their agreement shows little, and RPBE has no dispersion, so it binds large fragments too weakly. A star marks what is adsorbed. Each fragment is alone in its cell on a clean face, where a film that grows is crowded and rough. Energies are electronic, with no zero-point energy unless they say so. The slab is Ir150, with its lowest 100 atoms held, in a cell of 1.61 nm² by 27.5 Å, with a dipole correction. Its k-mesh is 2×2 shifted for structures and 3×3 shifted for energies, which are extrapolated from a Gaussian smearing of 0.2 eV. Each energy had a search for lower electronic states. rev-vdW-DF2's also tested for a magnet, and the other methods have spin only where it found one. Reactants and products are each at their lowest found, and apart, from runs that aren't among those timed here.", "search": "The learned potential PET-MAD began 36 scans and 80 guesses with the bonds half made, and refined the lowest.", "known_errors": ["Against 9 binding energies of H, O and small molecules on Ru, Rh and Ir, derived from measurements, the mean absolute error was 0.33 eV (29% of the mean size) in rev-vdW-DF2, 0.49 (43%) in r²SCAN+rVV10, 0.33 (29%) in optB88-vdW and 0.29 (25%) in RPBE. In rev-vdW-DF2, all of them were too strong. RPBE's error is mostly that of NH₃ and two alkanes, which it binds too weakly or not at all. In rev-vdW-DF2, 7 differences between them of over 0.2 eV (0.61 on average) were 25% off, and 100% had the right sign. So rev-vdW-DF2 missed our pass mark (0.2 eV and 25%, with differences under 50% off and 85% right in sign). Trends between faces are barely tested. No measured case had a halogen, a precursor or a large ligand, or was on Mo or a compound.", "A random 162 steps were searched again on PET-MAD alone, about three times as hard and from another seed. In rev-vdW-DF2 its top was over 0.1 eV lower (about 14% of a typical barrier) in 24, and that much higher in 11. Only 10 of the lower ones were converged saddles that lead to the products, and those were at most 0.5 eV lower.", "As a test of the program alone, VASP made r²SCAN+rVV10 single points on the same structures for 1099 steps of smaller fragments without spin. Its barriers differed from our DFT code's by a mean 0.004 eV (0.6% of their mean size), and by at most 0.03."], "outcome": "Its barrier is unknown, which doesn't show that the step is slow. The search with the potential found no path from these reactants to these products.", "reaction_energy_eV": {"rev-vdW-DF2": 0.33, "r²SCAN+rVV10": 0.21, "optB88-vdW": 0.45, "RPBE": 0.35, "range": "0.24 eV, 72% of their mean size (0.24 eV without RPBE)", "signs": "agree"}, "notes": ["Whatever has over nine atoms other than H is in a wider cell than the rest. Each energy is taken against its own cell's clean slab."], "run_times": ["a search for a fragment's poses with the learned potential PET-MAD (167 atoms): 1,906 s on 16 vCPUs (AMD EPYC).", "a search for a step's saddles with the learned potential PET-MAD (167 atoms): 5,207 s on 16 vCPUs (AMD EPYC)."]}